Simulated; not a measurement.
{"formula": "Sr2ZnP", "space_group": "Amm2", "property": "Bader charges", "method": {"name": "r²SCAN+rVV10, with Bader's analysis of the density", "program": "our DFT code", "known_error": "In our tests on over 100 crystals, our DFT code's and VASP's mean charges of an element differed by 0.01 e in the median, and by about 0.3 e at most, in perchlorates, where our DFT code's match a calculation with all the electrons."}, "notes": ["A Bader charge is not an oxidation state: in a salt it's usually smaller, and in an alloy it also counts how the atoms share the space.", "Our own script averages the atoms' charges, and gives any maximum of the density on a bond between two like atoms of a non-metal or metalloid to those atoms.", "Electrons between the atoms, as in an electride, count as an atom's unless the density has a maximum there."], "structure": {"cell": {"a": 4.265, "b": 4.478, "c": 11.46}, "sites": [["Sr", "2a", 0, 0, 0], ["Sr", "2b", 0.5, 0, 0.2772], ["Zn", "2a", 0, 0, 0.7046], ["P", "2b", 0.5, 0, 0.5658]], "relaxed_in": "r²SCAN+rVV10", "starting_structure": "a calculated one from the Alexandria database"}, "values": {"mean_charges_e": {"Sr": 1.32, "Zn": -0.89, "P": -1.75}, "mean_basin_volumes_Å3": {"Sr": 21.3, "Zn": 31.1, "P": 35.8}}, "ground_state": {"method": "r²SCAN+rVV10", "program": "our DFT code", "energy_above_hull_meV_per_atom": 115, "magnetic_order": "none"}, "run_times": {"this_property": ["Our DFT code, r²SCAN+rVV10 single point with Bader charges (4 atoms, 1,944 k-points): 14 s on 16 vCPUs (AMD EPYC)."]}}